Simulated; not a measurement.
{"formula": "TiTaFe4", "space_group": "P-3m1", "property": "magnetic moments under pressure", "method": {"name": "r²SCAN, from cells of slightly less and more volume with the shape and atoms relaxed, at 0 K", "program": "dft", "known_error": "In our tests of r²SCAN on three strongly magnetic metals, the net moment's fall with pressure was within 12% of the measured one in two of them, but three times too small in YFe₂, and in 29 crystals whose d ln m/d ln V was 1 or more, another meta-GGA found no magnetic order in half, and typically differed by a factor of two in the rest."}, "notes": ["The values leave out spin–orbit coupling.", "The remaining notes are on the crystal's structure and ground state.", "r²SCAN puts the magnetic metals Cr, Fe and Co too low in energy beside many of their compounds, so one that has been made can seem unstable, most of all where that element is among its competing phases.", "A non-collinear magnetic order, of which none was calculated, may be lower.", "r²SCAN can give a metal moments that are too large, or that the real one lacks, and can choose the wrong order."], "values": {"log_moment_slope_with_log_volume": 1.3, "hydrostatic_bulk_modulus_GPa": 163}, "structure": {"cell": {"a": 4.847, "c": 7.901}, "sites": [["Ti", "2d", "1/3", "2/3", 0.0578], ["Ta", "2d", "1/3", "2/3", 0.4397], ["Fe", "1a", 0, 0, 0], ["Fe", "1b", 0, 0, 0.5], ["Fe", "6i", 0.1687, 0.8313, 0.7506]], "relaxed_in": "r²SCAN", "starting_structure": "a calculated one from the Materials Project"}, "ground_state": {"method": "r²SCAN", "program": "dft", "energy_above_hull_meV_per_atom": 11, "magnetic_order": "ferrimagnetic"}, "notes_on_the_results": {"notes": ["With 2% less and more volume (steps of 0.02 in ln V), and the shape and atoms relaxed, in the same magnetic order, the pressure changes by +3.38 and −3.14 GPa, which is a bulk modulus of 163 GPa. Each 1% of volume changes a by 0.33% and c by 0.35%.", "The integral of the spin density's size, which is 2.06 μB per atom, changes by −2.69% when squeezed and by +2.53% when stretched, so d ln m/d ln V is 1.30. The net moment changes by −0.152 and +0.131 μB per formula unit."]}, "run_times": {"this_property": ["r²SCAN relaxation in a fixed cell, 5 runs (12 atoms, 700 k-points, spin-polarised): from 24 s (3 steps) to 58 s (4 steps) on 16 vCPUs, summing to 3.2 min."]}}